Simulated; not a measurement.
{"material": "amorphous SiO₂/largely crystalline HfO₂ with an oxide layer of 75% Lu and 25% W", "family": "dipole layers between amorphous silica and largely crystalline hafnia", "design": {"dopant": "W", "codopant": "Lu", "share": 75}, "added_cations_1e14_per_cm2": {"Lu": 5.44, "W": 1.81}, "method": "Learned potentials made this structure. NEP89 quenched the two films, and PET-MAD relaxed them, and then, with every mass set to 25 u, melted the middle of the stack at 5000 K, held it at 3200 K for 4.5 ps, cooled it to 1400 K in 9 ps and then to 100 K, and relaxed it. r²SCAN at 500 eV (PAW, Γ point, dipole correction) then relaxed it for up to 12 steps, towards 0.12 eV/Å. Atoms tagged 0 stayed where the potentials put them, and those tagged 2 moved as one body. The undoped stacks' and crystalline oxides' values were calculated beforehand in the DFT code, with the same PAW files. A threshold shift is the vacuum step of a blank, which is the same stack with a layer of HfO₂, less this stack's.", "check_against_measurements": "This method missed its check: for six elements, differences between mean shifts were 0.32 V off, where 0.25 was allowed and predicting no change gives 0.44. That supports a large change's direction, and not its size. The other quantities are unchecked. No measured shift was compared for Lu. No measured shift was compared for W.", "limits": "There is no silicon channel, gate metal or fixed charge, and the layer was put at the interface by hand. The potentials have no explicit long-range electrostatics. PET-MAD's energies favour large dipoles more than r²SCAN's do, so it probably exaggerates differences between layers. The slab's free faces can set its gap. The melt's height is fixed by an assumed volume for each oxide, which the added thickness mostly repeats.", "note": "This is one small glass. Its step scatters from glass to glass by 0.6 to 1.2 V, depending on the layer, so only the mean of many is a prediction. A state's shares are as the DFT code divides it among the atoms, and another division would give other shares.", "zero_of_the_shifts": "The blank only adds HfO₂ to HfO₂, which should shift nothing, yet its vacuum step lies 0.26 ± 0.05 V from that of the stack with no layer, for an unknown cause. So the zero of these shifts is unsure by about that much, and those from the blank were mostly more negative than the measured ones. This layer's mean shift is negative from the blank and positive from the stack with no layer, so the calculation doesn't show which way it moves a threshold.", "threshold_shift_of_all_cells_V": {"mean": -0.104, "standard_error": 0.07, "cells": 127, "mean_from_the_stack_with_no_layer": 0.164}, "r2SCAN": {"vacuum_step_hafnia_less_silica_eV": -1.59, "slab_gap_eV": 3.129, "highest_filled_state_shares": {"O": 0.87, "Si": 0.01, "Hf": 0.03, "W": 0.0, "Lu": 0.09}, "lowest_empty_state_shares": {"O": 0.38, "Si": 0.0, "Hf": 0.05, "W": 0.56, "Lu": 0.02}, "threshold_shift_V": 0.674, "largest_force_left_eV_per_angstrom": 0.095, "dopants": {"Lu": {"effective_coordination_number": 5.23, "oxygen_bond_angstrom": 2.207, "share_of_its_oxygens_on_Si": 0.21, "share_of_its_oxygens_on_Hf": 0.62}, "W": {"effective_coordination_number": 4.54, "oxygen_bond_angstrom": 1.84, "share_of_its_oxygens_on_Si": 0.1, "share_of_its_oxygens_on_Hf": 0.4}}, "Si_O_Si_bridges": 45, "oxygens_on_one_Si": 6, "O_O_bonds": 0}, "structure_from_the_learned_potentials": {"cell_angstrom": [10.5, 10.5, 30.0], "elements": "O O O O O O O O O O Si O O Si O Si O Si Si Si O O Si O Si Si O O O O O O O O O Si Si Si Si O O O O Si Si Si Si O O O O O O Si O Si Si Si O Si Si O O O Si O O O O O O O O O Hf O O Hf O O O O Hf Hf O Hf Hf O O O O O O O Hf Hf Hf O O O Hf O O O O Hf O O O O O Hf Hf O O O O Hf O O O Hf Hf O O Hf Hf O O O Hf O Hf O O Hf Hf O Hf O Hf O O O O O O W O Lu O Lu O O O O Lu Lu O Lu W Lu O O O O O", "tags": "11111101011001100110110011000111111010000000110010101101010001010100000021221212222211112112111112211221111222121222221121212211222221111121221111111111111111111111111", "positions_angstrom": [[6.677, 6.132, 12.744], [4.75, 9.558, 13.069], [9.124, 10.033, 10.907], [1.141, 0.449, 10.318], [9.943, 5.498, 11.476], [0.255, 6.812, 13.883], [4.453, 9.65, 7.001], [9.499, 9.925, 13.535], [8.537, 1.467, 6.552], [8.129, 7.04, 10.564], [3.526, 5.684, 12.199], [7.376, 3.233, 5.239], [0.946, 4.693, 7.241], [3.425, 2.589, 12.641], [5.427, 0.086, 10.725], [6.876, 3.673, 9.163], [5.668, 2.308, 6.764], [5.503, 0.309, 12.32], [1.448, 2.041, 10.527], [7.638, 4.477, 6.28], [7.699, 4.529, 10.255], [6.958, 2.107, 9.67], [7.037, 1.801, 6.025], [3.736, 7.984, 9.06], [0.535, 2.701, 13.325], [10.263, 10.251, 9.787], [4.227, 7.091, 6.653], [0.634, 2.072, 6.833], [2.06, 8.692, 7.134], [7.718, 8.463, 12.648], [4.136, 6.829, 13.246], [4.089, 5.916, 10.7], [7.125, 0.443, 12.46], [0.368, 2.505, 11.693], [6.599, 8.095, 20.594], [10.15, 5.696, 7.265], [7.028, 7.304, 11.716], [1.544, 3.213, 7.57], [5.978, 0.838, 9.412], [6.539, 0.26, 5.648], [0.088, 8.867, 8.967], [5.784, 6.479, 8.63], [7.687, 3.846, 7.778], [4.573, 2.698, 7.89], [4.206, 8.332, 14.002], [4.828, 7.056, 9.82], [0.469, 8.68, 7.385], [9.09, 5.178, 6.14], [5.74, 7.853, 10.892], [5.279, 3.87, 8.805], [5.442, 10.189, 18.588], [10.352, 9.984, 6.609], [1.929, 5.882, 12.137], [8.426, 9.962, 12.376], [9.738, 0.863, 8.74], [0.448, 5.656, 12.754], [5.798, 6.813, 7.023], [8.886, 5.663, 10.246], [4.536, 1.378, 8.846], [9.944, 0.983, 7.139], [3.575, 8.362, 7.471], [5.446, 8.107, 15.085], [6.461, 5.6, 6.194], [2.925, 2.223, 11.146], [6.073, 9.755, 6.864], [3.831, 4.166, 12.672], [9.519, 5.755, 8.758], [6.605, 8.215, 6.712], [3.15, 3.108, 7.23], [6.627, 10.364, 8.28], [1.504, 2.949, 9.158], [10.481, 7.232, 6.868], [4.718, 1.4, 22.943], [8.1, 6.289, 15.145], [1.216, 8.122, 24.333], [1.213, 9.376, 22.75], [8.312, 2.629, 19.008], [6.464, 5.537, 23.232], [2.12, 2.306, 13.62], [1.218, 6.65, 22.945], [6.464, 4.162, 24.703], [8.212, 9.378, 22.75], [9.965, 5.539, 23.233], [4.717, 2.87, 24.334], [2.981, 10.036, 20.919], [1.381, 3.709, 20.753], [9.514, 9.39, 17.531], [0.073, 5.76, 17.113], [8.215, 6.653, 22.943], [6.515, 2.707, 20.8], [0.511, 10.185, 18.845], [1.218, 4.124, 22.753], [2.95, 6.158, 17.239], [6.504, 5.226, 21.029], [6.152, 6.163, 14.713], [1.098, 9.323, 20.603], [9.889, 1.396, 19.379], [2.967, 1.722, 24.76], [2.965, 4.163, 24.711], [4.598, 5.15, 19.155], [8.214, 3.932, 20.635], [9.96, 1.724, 24.76], [2.967, 6.974, 24.761], [1.181, 5.04, 19.163], [9.938, 8.022, 21.021], [10.081, 6.556, 19.593], [9.935, 5.294, 21.138], [6.465, 9.414, 24.708], [8.216, 1.405, 22.934], [4.715, 6.652, 22.941], [1.378, 7.665, 19.438], [9.963, 0.288, 23.233], [4.765, 3.708, 20.578], [6.464, 6.971, 24.76], [9.965, 6.973, 24.759], [4.721, 9.377, 22.748], [4.712, 4.125, 22.752], [2.965, 0.288, 23.233], [9.542, 0.878, 16.903], [10.036, 2.754, 20.896], [1.214, 1.4, 22.95], [4.911, 9.405, 20.44], [4.717, 8.121, 24.332], [8.783, 7.946, 18.807], [2.966, 9.415, 24.702], [8.215, 2.872, 24.329], [6.538, 1.44, 19.072], [0.117, 8.432, 16.211], [8.215, 4.13, 22.747], [6.47, 1.721, 24.757], [8.214, 8.122, 24.334], [9.964, 4.165, 24.704], [6.468, 0.285, 23.232], [2.848, 5.34, 21.084], [8.402, 5.336, 19.066], [2.967, 6.397, 19.234], [8.24, 9.177, 20.647], [6.504, 0.113, 21.028], [1.215, 2.873, 24.337], [5.041, 4.669, 15.094], [2.966, 5.535, 23.237], [9.96, 9.415, 24.705], [9.996, 0.13, 21.104], [7.396, 0.628, 14.846], [0.935, 2.656, 18.728], [7.69, 3.36, 15.578], [3.031, 2.696, 20.758], [8.479, 1.76, 15.623], [2.846, 8.513, 14.792], [6.204, 9.967, 16.442], [6.334, 5.747, 17.145], [8.362, 5.036, 16.801], [4.728, 1.637, 12.901], [6.979, 1.342, 17.081], [9.968, 3.358, 16.631], [0.388, 4.29, 13.628], [6.358, 6.46, 19.245], [1.62, 7.099, 15.723], [7.969, 8.966, 16.339], [4.54, 4.379, 17.064], [0.881, 4.046, 17.442], [9.149, 8.124, 14.59], [2.315, 3.714, 16.502], [9.864, 2.026, 14.265], [4.362, 7.754, 19.451], [8.315, 0.001, 19.085], [5.069, 2.754, 18.65]]}, "structure_after_r2SCAN": {"cell_angstrom": [10.5, 10.5, 30.0], "elements": "O O O O O O O O O O Si O O Si O Si O Si Si Si O O Si O Si Si O O O O O O O O O Si Si Si Si O O O O Si Si Si Si O O O O O O Si O Si Si Si O Si Si O O O Si O O O O O O O O O Hf O O Hf O O O O Hf Hf O Hf Hf O O O O O O O Hf Hf Hf O O O Hf O O O O Hf O O O O O Hf Hf O O O O Hf O O O Hf Hf O O Hf Hf O O O Hf O Hf O O Hf Hf O Hf O Hf O O O O O O W O Lu O Lu O O O O Lu Lu O Lu W Lu O O O O O", "tags": "11111101011001100110110011000111111010000000110010101101010001010100000021221212222211112112111112211221111222121222221121212211222221111121221111111111111111111111111", "positions_angstrom": [[6.699, 6.242, 12.699], [4.983, 9.541, 13.088], [9.215, 10.04, 10.884], [1.226, 0.449, 10.266], [9.972, 5.521, 11.458], [0.638, 6.878, 13.68], [4.453, 9.65, 7.001], [9.635, 10.003, 13.476], [8.537, 1.467, 6.552], [8.168, 7.066, 10.518], [3.626, 5.674, 12.165], [7.376, 3.233, 5.239], [0.946, 4.693, 7.241], [3.548, 2.603, 12.601], [5.441, 0.096, 10.728], [6.876, 3.673, 9.163], [5.668, 2.308, 6.764], [5.618, 0.328, 12.306], [1.548, 2.033, 10.499], [7.638, 4.477, 6.28], [7.706, 4.535, 10.254], [6.958, 2.108, 9.665], [7.037, 1.801, 6.025], [3.736, 7.984, 9.06], [0.69, 2.74, 13.253], [10.329, 10.268, 9.763], [4.227, 7.091, 6.653], [0.634, 2.072, 6.833], [2.06, 8.692, 7.134], [7.852, 8.507, 12.611], [4.004, 6.865, 13.274], [4.285, 5.937, 10.726], [7.238, 0.493, 12.36], [0.481, 2.524, 11.646], [7.185, 8.1, 20.432], [10.15, 5.696, 7.265], [7.093, 7.393, 11.671], [1.544, 3.213, 7.57], [5.978, 0.838, 9.412], [6.539, 0.26, 5.648], [0.088, 8.867, 8.967], [5.784, 6.479, 8.63], [7.687, 3.846, 7.778], [4.573, 2.698, 7.89], [4.454, 8.314, 14.018], [4.886, 7.119, 9.818], [0.469, 8.68, 7.385], [9.09, 5.178, 6.14], [5.814, 7.966, 10.844], [5.279, 3.87, 8.805], [5.954, 10.197, 18.464], [10.352, 9.984, 6.609], [2.038, 5.714, 11.862], [8.53, 10.011, 12.342], [9.738, 0.863, 8.74], [0.612, 5.647, 12.613], [5.798, 6.813, 7.023], [8.894, 5.666, 10.24], [4.536, 1.378, 8.846], [9.944, 0.983, 7.139], [3.575, 8.362, 7.471], [5.759, 8.011, 14.997], [6.461, 5.6, 6.194], [3.03, 2.237, 11.11], [6.073, 9.755, 6.864], [3.966, 4.174, 12.674], [9.519, 5.755, 8.758], [6.605, 8.215, 6.712], [3.15, 3.108, 7.23], [6.627, 10.364, 8.28], [1.504, 2.949, 9.158], [10.481, 7.232, 6.868], [5.335, 1.435, 22.722], [8.604, 6.222, 14.884], [1.833, 8.156, 24.112], [1.83, 9.41, 22.529], [8.871, 2.61, 18.834], [7.081, 5.571, 23.012], [2.248, 2.319, 13.579], [1.835, 6.684, 22.724], [7.081, 4.197, 24.482], [8.829, 9.412, 22.529], [10.582, 5.573, 23.012], [5.334, 2.904, 24.114], [3.57, 10.035, 20.706], [1.975, 3.725, 20.552], [9.962, 9.409, 17.328], [0.664, 5.773, 16.939], [8.832, 6.687, 22.722], [7.106, 2.743, 20.651], [1.027, 10.167, 18.6], [1.836, 4.159, 22.532], [3.447, 6.051, 17.023], [7.12, 5.264, 20.814], [6.601, 6.134, 14.727], [1.689, 9.342, 20.353], [10.468, 1.414, 19.176], [3.584, 1.757, 24.54], [3.582, 4.198, 24.49], [5.217, 5.159, 18.927], [8.811, 3.95, 20.424], [10.578, 1.758, 24.539], [3.584, 7.008, 24.54], [1.791, 5.035, 18.957], [10.554, 8.043, 20.784], [10.686, 6.568, 19.358], [10.554, 5.326, 20.91], [7.082, 9.448, 24.487], [8.833, 1.44, 22.713], [5.332, 6.687, 22.72], [1.999, 7.665, 19.232], [10.58, 0.322, 23.013], [5.351, 3.746, 20.393], [7.081, 7.006, 24.539], [10.582, 7.008, 24.538], [5.338, 9.411, 22.527], [5.33, 4.159, 22.531], [3.582, 0.322, 23.012], [9.968, 0.871, 16.657], [10.626, 2.775, 20.688], [1.831, 1.435, 22.729], [5.486, 9.369, 20.262], [5.334, 8.156, 24.112], [9.304, 7.931, 18.624], [3.583, 9.449, 24.481], [8.832, 2.906, 24.108], [7.103, 1.416, 18.99], [0.498, 8.382, 16.02], [8.832, 4.164, 22.526], [7.087, 1.755, 24.536], [8.832, 8.156, 24.113], [10.581, 4.2, 24.483], [7.085, 0.319, 23.011], [3.479, 5.357, 20.856], [9.008, 5.324, 18.838], [3.575, 6.393, 18.992], [8.834, 9.166, 20.452], [7.083, 0.125, 20.83], [1.832, 2.908, 24.116], [5.506, 4.606, 14.938], [3.583, 5.57, 23.016], [10.577, 9.449, 24.484], [10.608, 0.157, 20.887], [7.509, 0.692, 14.713], [1.548, 2.648, 18.541], [8.1, 3.351, 15.64], [3.628, 2.723, 20.59], [8.728, 1.689, 15.508], [3.233, 8.669, 14.966], [6.541, 9.937, 16.31], [6.909, 5.768, 16.915], [9.0, 5.052, 16.586], [4.83, 1.638, 12.89], [7.455, 1.246, 17.002], [10.612, 3.38, 16.446], [0.548, 4.33, 13.566], [6.981, 6.487, 19.029], [2.03, 7.054, 15.518], [8.345, 8.968, 16.2], [5.096, 4.272, 16.908], [1.532, 4.028, 17.249], [9.51, 8.13, 14.429], [2.955, 3.563, 16.334], [10.023, 2.041, 14.14], [4.97, 7.753, 19.201], [8.878, 0.01, 18.925], [5.629, 2.721, 18.522]]}, "run_times": ["melt and quench of 2 cells with the learned potential PET-MAD, 64 runs (167 atoms): 3,317 to 6,830 s each on 4 vCPUs (AMD EPYC).", "r²SCAN relaxation, 128 runs (167 atoms): 148 to 882 s each on 16 vCPUs (AMD EPYC, Intel Xeon).", "HSE06 single point, 4 runs (167 atoms): 535 to 853 s each on 16 vCPUs (AMD EPYC, Intel Xeon)."]}